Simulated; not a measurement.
{"material": "amorphous Hf₀.₆Dy₀.₄O₁.₈ on 4H-SiC", "family": "amorphous insulators on GaN and silicon carbide", "design": {"channel": "4H-SiC", "host": "Hf", "guest": "Dy", "share": 0.4, "nitrogen": 0}, "what": "one cell of amorphous Hf₀.₆Dy₀.₄O₁.₈", "formula": "Dy14Hf21O63", "method": "Quenched from the melt with the learned potential PET-MAD, which also gave the vibrations, and relaxed with its cell in r²SCAN (our DFT code). The gap with vibrations is from one snapshot, so its difference from the gap at rest is noisy. A gap is at Γ. It passes over one filled level for every 20 anions, and up to as many empty ones that are spread over fewer than ten atoms. The optical permittivity is from r²SCAN in VASP.", "check_against_measurements": {"summary": "Barriers for holes were compared with 18 photoemission values from three groups, mostly of simple oxides on GaN. A change of insulator within one group's values was 0.63 eV off, against 1.03 eV for predicting no change, but among the metal oxides alone it was hardly better than predicting no change. Barriers for electrons failed the same check (1.6 eV off, no better than no change), and oxynitrides, the interface's own dipole and the other properties are unchecked.", "properties": {"barrier for holes": {"bar": "missed, with an error in a change of 0.63 eV, where 0.5 was allowed and predicting no change gives 1.03", "least_change_taken_as_resolved": "0.65 eV"}}, "failed": {"barrier for electrons": "an error in a change of 1.63 eV, against a bar of 0.50 and 1.60 for predicting no change"}}, "known_limit": "Against 12 measured cases on GaN and SiC, ten of this method's conduction edges were within about 0.8 eV, as often high as low. MgO's was about 3 eV too low, and that of an oxide of Al and Ti 1.5 eV too high. So a change in the barrier for electrons between insulators was no better than predicting none. Where our DFT code holds a lanthanide's 4f shell in the core, it uses pslibrary's PAW files with an added f projector. That projector was set by agreement with VASP, so a repeat in VASP isn't wholly independent.", "caveats": ["The learned potential treated Dy as Y. DFT has Dy with its 4f shell in the core, so the edges leave out any 4f levels.", "By our own rule, a cell is partly crystallised if its cations' strongest Bragg peak is over half a perfect crystal's. Glassy ones have 0.15 to 0.4 of it, and some lie between.", "The hybrid's gaps of these glasses can miss those of real films by about 2 eV either way. Silica's is 9.9 eV against a measured 8.9 (Afanas'ev and Stesmans, 2000), and MgO's barriers on GaN are 2.3 eV for holes and 0.1 for electrons, against a measured 1.2 and 2.8 (Supardan and colleagues, 2019)."], "quench_ps": 13.8, "partly_crystallised": false, "density_g_cm3": 8.695, "optical_permittivity_zz": 3.964, "gap_ev": {"r2scan": 4.505, "hse06": 5.547, "dielectric_dependent_pbe0": 6.316, "dielectric_dependent_pbe0_with_vibrations": 6.045}, "cations": {"Dy": {"anions_around": 6.714, "median_bond_angstrom": 2.31}, "Hf": {"anions_around": 6.333, "median_bond_angstrom": 2.097}}, "largest_force_left_ev_angstrom": 0.065, "structure_from_learned_potential": {"lattice_angstrom": [[11.093, 0.0, 0.0], [0.0, 11.093, 0.0], [0.0, 0.0, 11.093]], "sites_fractional": [["Dy", 0.6814, 0.2949, 0.625], ["O", 0.1015, 0.9581, 0.8793], ["O", 0.2846, 0.1128, 0.0874], ["O", 0.4753, 0.6049, 0.0451], ["Dy", 0.0953, 0.3992, 0.4494], ["Hf", 0.6908, 0.0022, 0.5554], ["Hf", 0.0344, 0.3398, 0.7378], ["Hf", 0.4594, 0.1415, 0.1216], ["O", 0.8384, 0.7111, 0.6981], ["O", 0.8494, 0.6554, 0.3751], ["O", 0.5718, 0.7947, 0.3635], ["Hf", 0.3659, 0.3933, 0.74], ["O", 0.3972, 0.2949, 0.8956], ["O", 0.5678, 0.824, 0.9179], ["O", 0.2023, 0.3967, 0.6681], ["Hf", 0.5243, 0.6507, 0.2402], ["Hf", 0.1986, 0.8697, 0.4531], ["O", 0.0732, 0.496, 0.2776], ["Dy", 0.4106, 0.4083, 0.4239], ["Hf", 0.39, 0.4441, 0.0314], ["O", 0.2438, 0.2943, 0.3796], ["O", 0.7089, 0.4943, 0.9523], ["O", 0.1386, 0.7918, 0.6146], ["O", 0.3704, 0.8331, 0.4909], ["Hf", 0.2425, 0.5724, 0.2431], ["Dy", 0.2206, 0.606, 0.6186], ["O", 0.9149, 0.5451, 0.1145], ["O", 0.7485, 0.4728, 0.5943], ["Hf", 0.6502, 0.1933, 0.3402], ["Dy", 0.2478, 0.895, 0.7721], ["Dy", 0.7655, 0.8485, 0.3014], ["O", 0.6505, 0.0982, 0.7152], ["O", 0.6479, 0.7629, 0.1419], ["O", 0.9321, 0.0933, 0.9692], ["Dy", 0.947, 0.7284, 0.5434], ["Dy", 0.8806, 0.1563, 0.169], ["O", 0.0732, 0.2208, 0.1268], ["Hf", 0.8107, 0.1243, 0.828], ["O", 0.6415, 0.8435, 0.6277], ["O", 0.4899, 0.9556, 0.1692], ["Dy", 0.9327, 0.8889, 0.9994], ["O", 0.7929, 0.9688, 0.1338], ["O", 0.6654, 0.5315, 0.1992], ["O", 0.3585, 0.7318, 0.7243], ["O", 0.855, 0.2905, 0.7518], ["Hf", 0.4449, 0.694, 0.883], ["Hf", 0.2517, 0.8518, 0.1294], ["O", 0.2789, 0.9544, 0.3019], ["O", 0.9904, 0.4772, 0.8435], ["O", 0.5465, 0.5727, 0.4094], ["O", 0.6652, 0.2422, 0.8901], ["O", 0.5913, 0.3308, 0.4437], ["Hf", 0.4712, 0.9521, 0.3652], ["O", 0.8552, 0.9176, 0.4769], ["Hf", 0.9571, 0.0921, 0.5133], ["Dy", 0.5111, 0.6996, 0.5689], ["O", 0.5942, 0.6512, 0.7685], ["O", 0.6665, 0.009, 0.354], ["O", 0.3511, 0.7269, 0.2354], ["O", 0.8777, 0.0462, 0.6796], ["O", 0.3535, 0.0518, 0.7705], ["O", 0.3563, 0.5257, 0.8631], ["O", 0.4098, 0.5133, 0.6093], ["O", 0.2524, 0.5478, 0.4282], ["O", 0.5194, 0.0374, 0.515], ["Hf", 0.6312, 0.9329, 0.0499], ["O", 0.7669, 0.1654, 0.4958], ["Dy", 0.8075, 0.5331, 0.7759], ["Dy", 0.1781, 0.1363, 0.2812], ["O", 0.3142, 0.8139, 0.962], ["Dy", 0.7276, 0.4805, 0.3884], ["O", 0.2231, 0.4636, 0.0867], ["Hf", 0.1237, 0.1074, 0.9837], ["O", 0.0791, 0.7592, 0.3763], ["O", 0.5277, 0.0642, 0.969], ["O", 0.8856, 0.7673, 0.1548], ["Hf", 0.9864, 0.656, 0.2481], ["O", 0.1072, 0.256, 0.876], ["O", 0.4037, 0.4908, 0.2353], ["Hf", 0.7069, 0.7994, 0.7914], ["O", 0.6616, 0.1683, 0.1513], ["O", 0.9842, 0.1275, 0.3367], ["O", 0.1269, 0.0229, 0.5018], ["O", 0.0151, 0.2577, 0.5683], ["O", 0.7824, 0.3097, 0.2942], ["O", 0.4639, 0.1501, 0.303], ["O", 0.8161, 0.7212, 0.9246], ["Dy", 0.0313, 0.4039, 0.0368], ["O", 0.4878, 0.2806, 0.6745], ["O", 0.5033, 0.3221, 0.1011], ["Hf", 0.7628, 0.6266, 0.0698], ["O", 0.101, 0.9579, 0.1165], ["O", 0.7579, 0.9523, 0.8931], ["Hf", 0.6847, 0.3342, 0.0405], ["O", 0.8574, 0.31, 0.0492], ["O", 0.0342, 0.5461, 0.5757], ["Hf", 0.4926, 0.1476, 0.8101], ["O", 0.1416, 0.7048, 0.1471]]}, "structure_after_r2scan": {"lattice_angstrom": [[11.192, -0.434, -0.097], [-0.434, 10.997, -0.286], [-0.097, -0.286, 10.935]], "sites_fractional": [["Dy", 0.685, 0.2979, 0.6147], ["O", 0.1185, 0.9693, 0.8871], ["O", 0.2737, 0.134, 0.0862], ["O", 0.4795, 0.5985, 0.0477], ["Dy", 0.0938, 0.3734, 0.4323], ["Hf", 0.7052, 0.0078, 0.5775], ["Hf", 0.0257, 0.3773, 0.7301], ["Hf", 0.4473, 0.1381, 0.1104], ["O", 0.8363, 0.7293, 0.7025], ["O", 0.8534, 0.6534, 0.381], ["O", 0.5756, 0.7877, 0.3771], ["Hf", 0.365, 0.3832, 0.732], ["O", 0.3819, 0.2815, 0.8892], ["O", 0.5739, 0.8212, 0.9388], ["O", 0.202, 0.3966, 0.6635], ["Hf", 0.5261, 0.6437, 0.2418], ["Hf", 0.2017, 0.8731, 0.4707], ["O", 0.0668, 0.4864, 0.268], ["Dy", 0.4151, 0.3975, 0.4173], ["Hf", 0.389, 0.4323, 0.0295], ["O", 0.2453, 0.2811, 0.3793], ["O", 0.7077, 0.4912, 0.9547], ["O", 0.146, 0.7881, 0.6294], ["O", 0.3726, 0.8286, 0.4941], ["Hf", 0.2421, 0.5642, 0.241], ["Dy", 0.2323, 0.5989, 0.6134], ["O", 0.8937, 0.5332, 0.1239], ["O", 0.7578, 0.4838, 0.5888], ["Hf", 0.6406, 0.1723, 0.3325], ["Dy", 0.2591, 0.8868, 0.7883], ["Dy", 0.7731, 0.8488, 0.3031], ["O", 0.6532, 0.1169, 0.7181], ["O", 0.6512, 0.7622, 0.1513], ["O", 0.9437, 0.0908, 0.9683], ["Dy", 0.9555, 0.7013, 0.5592], ["Dy", 0.8865, 0.1657, 0.167], ["O", 0.0734, 0.2317, 0.1251], ["Hf", 0.8063, 0.1587, 0.8519], ["O", 0.6352, 0.856, 0.645], ["O", 0.4491, 0.94, 0.1549], ["Dy", 0.9495, 0.8949, 0.0092], ["O", 0.818, 0.9717, 0.1412], ["O", 0.6602, 0.5247, 0.1935], ["O", 0.3679, 0.7256, 0.7254], ["O", 0.8439, 0.3189, 0.7541], ["Hf", 0.4484, 0.6895, 0.8885], ["Hf", 0.2625, 0.8465, 0.1347], ["O", 0.2783, 0.9466, 0.3145], ["O", 0.9867, 0.5075, 0.8558], ["O", 0.552, 0.5645, 0.4091], ["O", 0.6538, 0.2438, 0.9082], ["O", 0.5949, 0.3234, 0.4346], ["Hf", 0.4701, 0.9321, 0.354], ["O", 0.845, 0.9348, 0.4767], ["Hf", 0.9568, 0.0981, 0.5136], ["Dy", 0.5136, 0.7001, 0.5711], ["O", 0.596, 0.6529, 0.7719], ["O", 0.6431, 0.9857, 0.28], ["O", 0.3604, 0.7215, 0.2392], ["O", 0.8679, 0.0716, 0.6839], ["O", 0.3635, 0.0418, 0.7383], ["O", 0.3642, 0.5135, 0.8616], ["O", 0.4114, 0.5058, 0.6038], ["O", 0.2506, 0.5329, 0.4238], ["O", 0.5571, 0.0464, 0.4819], ["Hf", 0.6342, 0.9536, 0.072], ["O", 0.7696, 0.1643, 0.4769], ["Dy", 0.8021, 0.545, 0.7851], ["Dy", 0.1742, 0.117, 0.2743], ["O", 0.3128, 0.7963, 0.963], ["Dy", 0.7243, 0.4808, 0.3843], ["O", 0.2233, 0.4611, 0.076], ["Hf", 0.1231, 0.1383, 0.9679], ["O", 0.085, 0.7482, 0.3943], ["O", 0.505, 0.0499, 0.9605], ["O", 0.8948, 0.7644, 0.1631], ["Hf", 0.9881, 0.6506, 0.2522], ["O", 0.0906, 0.2827, 0.869], ["O", 0.3992, 0.4818, 0.2319], ["Hf", 0.7066, 0.8103, 0.8063], ["O", 0.6514, 0.1462, 0.1331], ["O", 0.9936, 0.1673, 0.3442], ["O", 0.1149, 0.023, 0.4915], ["O", 0.0043, 0.2677, 0.5745], ["O", 0.7634, 0.3113, 0.2585], ["O", 0.46, 0.1452, 0.2946], ["O", 0.8172, 0.7299, 0.9305], ["Dy", 0.0255, 0.4158, 0.0357], ["O", 0.4974, 0.2857, 0.6763], ["O", 0.5064, 0.3185, 0.0983], ["Hf", 0.7601, 0.6342, 0.0732], ["O", 0.1129, 0.9456, 0.1317], ["O", 0.7439, 0.977, 0.905], ["Hf", 0.6909, 0.3457, 0.0693], ["O", 0.8539, 0.2903, 0.0177], ["O", 0.035, 0.5283, 0.5928], ["Hf", 0.4954, 0.15, 0.8098], ["O", 0.144, 0.6941, 0.1559]]}, "run_times": ["r²SCAN and HSE06 on the channel's crystal in our DFT code (8 atoms): 8 s on 16 vCPUs (Intel Xeon).", "melt, quench and vibrations of the glass with PET-MAD, 6 runs (98 atoms): 1,122 to 1,716 s each on 4 vCPUs (AMD EPYC, Intel Xeon).", "r²SCAN relaxation of the glass in our DFT code, 6 runs (98 atoms): 154 to 980 s each on 16 vCPUs (Intel Xeon).", "levels of the glass in our DFT code, once with HSE06 and twice with dielectric-dependent PBE0, 6 runs (98 atoms): 552 to 816 s each on 16 vCPUs (AMD EPYC, Intel Xeon).", "melt and quench of the insulator on the channel with PET-MAD, 10 runs (278 atoms): 768 to 1,799 s each on 16 vCPUs (AMD EPYC, Intel Xeon).", "r²SCAN relaxation of the stack in our DFT code, 10 runs (374 atoms): 291 to 615 s each on 16 vCPUs (AMD EPYC, Intel Xeon)."]}